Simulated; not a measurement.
{"formula": "Ti2NiIr2CuAl2", "space_group": "P-4m2", "property": "plasma frequency and Fermi velocity", "method": {"name": "r²SCAN", "program": "The DFT code and BoltzTraP2 26.3.1", "known_error": "In our tests on 28 metals, its plasma frequencies missed the measured ones by 13% in the median and were mostly too high, most of all in the magnets Fe and FeSn, at 1.7 and 2.6 times the measured."}, "notes": ["BoltzTraP2 interpolated the bands from 8192 irreducible k-points. The sums over the Fermi surface are at 300 K, without spin–orbit coupling. The plasma frequency is Drude's, unscreened. All electrons are taken to have one mean free path λ, which isn't calculated. Correlations that make electrons heavier are left out.", "These are the figures of the magnetic order that is given, and can change much with that order."], "caution": "The crystal's structure or ground state is in some doubt; see the notes after the results.", "structure": {"cell": {"a": 4.263, "c": 6.045}, "sites": [["Ti", "2g", 0, 0.5, 0.2478], ["Ni", "1a", 0, 0, 0], ["Ir", "1b", 0.5, 0.5, 0], ["Ir", "1d", 0, 0, 0.5], ["Cu", "1c", 0.5, 0.5, 0.5], ["Al", "2g", 0, 0.5, 0.7507]], "relaxed_in": "r²SCAN", "starting_structure": "a calculated one from the Open Quantum Materials Database"}, "values": {"plasma_frequency_eV": 2.6, "rms_fermi_velocity_1e5_m_per_s": 3.01, "resistivity_times_mean_free_path_1e-16_ohm_m2": 23.1, "lowest_plasma_frequency_eV": 2.45, "highest_plasma_frequency_eV": 2.67, "resistivity_times_mean_free_path_along_best_axis_1e-16_ohm_m2": 22.4, "resistivity_times_mean_free_path_along_worst_axis_1e-16_ohm_m2": 24.7}, "ground_state": {"method": "r²SCAN", "program": "dft", "energy_above_hull_meV_per_atom": 0, "magnetic_order": "antiferromagnetic"}, "notes_on_the_results": {"notes": ["The plasma frequency is 2.67 eV in the ab plane and 2.45 along c, with a root mean square of 2.60. On their own k-mesh, these sums have 0.39 states per eV and atom at the Fermi level.", "The resistivity times λ is 22.4 × 10⁻¹⁶ Ω m² in the ab plane and 24.7 along c, with a harmonic mean of 23.1.", "The remaining notes are on the crystal's structure and ground state.", "Only some starts reach its moments, and DFT often gives such a metal moments that the real one lacks, so this one's may not be real."]}, "run_times": {"this_property": ["r²SCAN single point with band energies, 37 runs (16 atoms, 384 k-points, spin-polarised): from 61 s (bands at 64 k-points) to 2.6 min (bands at 416 k-points) on 16 vCPUs (AMD EPYC), summing to 75 min.", "BoltzTraP2, band interpolation and Boltzmann transport, 5 runs (16 atoms, 14 bands): from 5 s (64 irreducible k-points) to 58 s (2,912 irreducible k-points) on 4 vCPUs (AMD EPYC), summing to 83 s.", "BoltzTraP2, band interpolation and Boltzmann transport (16 atoms, 14 bands, 8,192 irreducible k-points): 3.5 min on 32 vCPUs (AMD EPYC).", "Together these used 22 vCPU-hours."]}}